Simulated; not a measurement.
{"formula": "Y2Ti2O7", "space_group": "Fd-3m", "property": "the electronic and static permittivities, Born charges and optical vibrations at Γ", "method": {"name": "the dielectric response, starting from the crystal as relaxed in B3LYP", "program": "our DFT code", "run_in": "B3LYP", "by_quantity": ["birefringence: B3LYP, of the electrons alone, at long wavelengths; in size", "refractive index: B3LYP, of the electrons alone, at long wavelengths"], "in_general": "Perturbation theory gives the electronic permittivity and, except in most magnets, the Born charges. Where it can't take the ground state's functional, another stands in. Harmonic vibrations give the ions' part. Against measurements, r²SCAN's electronic permittivity was typically 5% off (HSE06's 2%), at worst 31% high or 66% low, and the top frequency 3%. Across 120 crystals, r²SCAN's static permittivity was typically 4% off below 20, and 21% above. Our DFT code gives the electrons' response and force constants. A repeat uses VASP. Our own scripts take slopes where runs give only forces or Berry phases, impose symmetry and sum rules, find the modes, and apply Gonze and Lee's formulas.", "caveats": ["Our DFT code calculated the response to a field and the vibrations at Γ by perturbation theory in B3LYP, for the relaxed crystal. The force constants come from a coarser k-mesh than usual, and are corrected by the change that r²SCAN shows between the two. The field's k-mesh was a little too coarse. So the response is corrected by two thirds of the change that r²SCAN shows from that mesh to a converged one, since HSE06's electronic permittivity changed by about that share in our tests."]}, "caution": "Some of these results are doubtful; see the notes after them.", "values": {"electronic_permittivity": 4.95, "static_permittivity": null, "refractive_index": 2.226, "birefringence": 0, "lowest_optical_vibration_at_Γ_in_cm⁻¹": -40, "highest_vibration_at_Γ_without_the_longitudinal_shift_in_cm⁻¹": 781, "highest_vibration_at_Γ_with_the_longitudinal_shift_in_cm⁻¹": 781}, "structure": {"origin_choice": 2, "cell": {"a": 10.149}, "sites": [["Y", "16c", 0, 0, 0], ["Ti", "16d", 0.5, 0.5, 0.5], ["O", "8a", 0.125, 0.125, 0.125], ["O", "48f", 0.4212, 0.125, 0.125]], "relaxed_in": "B3LYP", "starting_structure": "a measured one from the Crystallography Open Database"}, "notes_on_the_results": {"notes": ["Our DFT code calculated the response to a field and the vibrations at Γ by perturbation theory in B3LYP, for the relaxed crystal. The force constants come from a coarser k-mesh than usual, and are corrected by the change that r²SCAN shows between the two. The field's k-mesh was a little too coarse. So the response is corrected by two thirds of the change that r²SCAN shows from that mesh to a converged one, since HSE06's electronic permittivity changed by about that share in our tests. Uncorrected, its mean is 4.82.", "Electronic permittivity ε∞, with the ions held: 4.95. Well below the gap and above the vibrations, the mean gives a refractive index of 2.226.", "Born charges in e, as means over directions: Y +3.89, Ti +6.34, O1 −2.63, O2 −2.97 (principal values −4.72, −2.38 and −1.81).", "The static permittivity is too unsure to count as a result. A vibration at Γ is imaginary, at 40i cm⁻¹, so in B3LYP the crystal would distort, unless zero-point motion or heat holds it. The ions' response holds only at a minimum. Moving the atoms along the vibration at 40i cm⁻¹ would lower the space group to I-42d, R32 or Ima2, or further, depending on how its components are combined. As calculated, the static permittivity would be 999.", "Optical vibrations at Γ, without the longitudinal shift, run from 40i to 781 cm⁻¹, and number 63. The lowest one's kinetic energy is 80% Ti and 20% Y, and the highest one's 100% O. With the field that a long polar wave brings, the polar vibrations reach 731 cm⁻¹ at most, so the highest frequency is still the 781 of one that isn't polar."], "on_the_method": {"caveats": ["The static permittivity is too unsure to count as a result. A vibration at Γ is imaginary, at 40i cm⁻¹, so in B3LYP the crystal would distort, unless zero-point motion or heat holds it."]}}, "run_times": {"this_calculation": ["Our DFT code, B3LYP DFPT Γ-point phonons with their ground state (22 atoms, 16 k-points): 8.7 min on 16 vCPUs (AMD EPYC).", "Our DFT code, r²SCAN DFPT Γ-point phonons with their ground state, 2 runs (22 atoms): 48 s (16 k-points) and 3.1 min (4×4×4 k-mesh) on 16 vCPUs (AMD EPYC).", "Our DFT code, B3LYP single point (22 atoms, 2×2×2 k-mesh): 9 s on 16 vCPUs (AMD EPYC).", "Our DFT code, B3LYP DFPT permittivity and Born charges with their ground state (22 atoms, 2×2×2 k-mesh): 78 s on 16 vCPUs (Intel Xeon).", "Our DFT code, r²SCAN DFPT permittivity and Born charges with their ground state (22 atoms, 2×2×2 k-mesh): 22 s on 4 vCPUs (AMD EPYC).", "Our DFT code, r²SCAN DFPT permittivity and Born charges with their ground state (22 atoms, 4×4×4 k-mesh, 6×6×6 k-mesh for the field's response in a reduced basis): 95 s on 16 vCPUs (AMD EPYC).", "Together these used 4.2 vCPU-hours."]}}